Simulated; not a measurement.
{"material": "LiLaGe2", "space_group": "Pnma (62)", "method": "Plane-wave PAW DFT in our DFT code, on a perfect, fully ordered crystal, which may really be disordered, or stable only at another pressure or temperature. The main method, r²SCAN, relaxed it at 0 K within its space group, and searched its primitive cell for a lower electronic or magnetic state. Its Fermi surface is in r²SCAN, PBEsol, LAK (the meta-GGA of Lebeda, Aschebrock and Kümmel), HSE06 and r²SCAN with spin–orbit coupling, all from that structure and any moments, with no further search. Spin–orbit coupling is left out unless it's named. The interpolated bands were cut into sheets at a row of energies, for a thermal mean at 295 K, and Chambers's formula was summed over the electrons' semiclassical orbits on them, without magnetic breakdown. Except in any section on phonons, the scattering isn't calculated. Every state is assumed to have either the same mean free path λ or the same relaxation time, whose size then cancels from the weak-field Hall coefficient.", "definitions": "The Hall tensor R is that of E = (R B) × J, and is negative for electrons. Its mean is a third of its trace. The Hall density is 1/|eR|, from that mean, and counts the carriers only for a single round pocket. ρλ is the resistivity times an equal path, and its mean is that of the mean conductivity. The Hall mobility is the size of the mean R over the mean resistivity, so in an anisotropic metal it mixes directions. It's left out where the anisotropy is extreme, or puts it above the mobility for every choice of axes. The ballistic conductance is per area of the named plane. x lies along a, y in the plane of a and b, and z at right angles to both.", "tests": "Our tests, as shares of a Hall tensor's largest component (or of 0.5e-10 m³/C, if that is more), for assumed scattering: in the main method, finer meshes and sheets moved about 4,000 metals' tensors at 0 K by a median 0.3%, about one in 100 by over 10%, and the worst by 56%. Our own sum over the triangles stands in for the orbits where the usual sheets failed, where ρλ differs over tenfold between directions, or where the tensors at 0 and 295 K lie very far apart. In PBEsol, VASP with BoltzTraP2 repeated 131 cells of up to 8 atoms within a median 2.5% for equal paths and 5% for equal times, though a tenth were over about 20% off, and the worst 73%. The finer settings moved the mean transverse magnetoresistance at 100 T nm by a median 0.3% of itself and up to 20%, where it's over 0.001%. HSE06's k-mesh is twice as coarse as the others', and neither it nor the phonons' meshes were tested.", "lab_check": "Our Hall coefficients missed their lab check, which was fixed beforehand for equal paths. In 15 nonmagnetic compounds at room temperature, two of them silicides and none an aluminide, the main method's differed from the measured ones by a median 59%, with one sign wrong, and 5 of 14 elements' signs were wrong too. For equal times the compounds' differed by 57%, with no sign wrong. With the phonons' own scattering they differed by 39%, with no sign wrong, in the 14 that gave a value. Most of the measurements are of films or were read off figures, and three doubtful ones were left out. Other studies of three of our worst misses, which we looked for only afterwards, differ from those used by up to tenfold and lie nearer to ours, so these figures may overstate our errors up to twofold.", "series": ["Crystals in Pnma with 4+4 Ge, 4 Li and 4 X in the primitive cell: Hall coefficients"], "doubts": ["Some of these results are doubtful; see the notes after them."], "with_the_phonons'_scattering": "Its phonons weren't calculated, so its stability is unchecked too.", "Hall_coefficient_at_295_K_for_assumed_scattering_1e-10_m3_C": {"r²SCAN": {"equal_mean_free_paths": {"field along a": -0.066, "field along b": -7.24, "field along c": 3.08, "mean": -1.41}, "equal_relaxation_times": {"field along a": -11.7, "field along b": -8.13, "field along c": 1.85, "mean": -6.0}}, "PBEsol": {"equal_mean_free_paths": {"field along a": 5.11, "field along b": -4.42, "field along c": 2.09, "mean": 0.927}, "equal_relaxation_times": {"field along a": -7.39, "field along b": -3.83, "field along c": -0.579, "mean": -3.93}}, "LAK": {"equal_mean_free_paths": {"field along a": -1.81, "field along b": -8.95, "field along c": 3.98, "mean": -2.26}, "equal_relaxation_times": {"field along a": -13.1, "field along b": -9.62, "field along c": 3.18, "mean": -6.5}}, "HSE06": {"equal_mean_free_paths": {"field along a": -4.25, "field along b": -9.93, "field along c": 4.85, "mean": -3.11}, "equal_relaxation_times": {"field along a": -12.3, "field along b": -9.59, "field along c": 4.19, "mean": -5.9}}, "r²SCAN with spin–orbit coupling": {"equal_mean_free_paths": {"field along a": 0.944, "field along b": -9.49, "field along c": 1.49, "mean": -2.35}, "equal_relaxation_times": {"field along a": -13.0, "field along b": -8.03, "field along c": 0.022, "mean": -7.02}}}, "its_mean_for_equal_paths": {"sign": "The methods disagree on its sign.", "range_across_methods_1e-10_m3_C": 4.04, "as_percent_of_their_mean_size": 200.0, "equal_times_give_the_opposite_sign_in": ["PBEsol"]}, "from_that_mean": {"r²SCAN": {"sign": "as of electrons", "Hall_density_1e22_per_cm3": 4.43, "Hall_density_per_atom": 0.96, "Hall_mobility_for_each_nm_of_path_cm2_V_s": 0.305}, "LAK": {"sign": "as of electrons", "Hall_density_1e22_per_cm3": 2.76, "Hall_density_per_atom": 0.598, "Hall_mobility_for_each_nm_of_path_cm2_V_s": 0.47}, "HSE06": {"sign": "as of electrons", "Hall_density_1e22_per_cm3": 2.01, "Hall_density_per_atom": 0.435, "Hall_mobility_for_each_nm_of_path_cm2_V_s": 0.648}, "r²SCAN with spin–orbit coupling": {"sign": "as of electrons", "Hall_density_1e22_per_cm3": 2.65, "Hall_density_per_atom": 0.574, "Hall_mobility_for_each_nm_of_path_cm2_V_s": 0.497}}, "by_band_in_r²SCAN_for_equal_paths": {"about": "The bands near the Fermi level, upwards in energy, but for those with next to no part. Two that a screw axis sticks together on a face of the zone count as one.", "bands": [{"percent_of_the_conductivity": 54.1, "part_of_the_mean_Hall_coefficient_1e-10_m3_C": 14.1}, {"percent_of_the_conductivity": 45.9, "part_of_the_mean_Hall_coefficient_1e-10_m3_C": -15.6}]}, "magnetoresistance": {"about": "The rise of the resistivity in a field, in % and to no finer than 0.001, for equal paths. It depends only on the field times the path. A mean is over fields and currents along x, y and z. These values have no lab check.", "transverse_mean": {"r²SCAN": {"100 T nm": 2.2, "1000 T nm": 62.0}, "PBEsol": {"100 T nm": 2.5, "1000 T nm": 62.0}, "LAK": {"100 T nm": 2.1, "1000 T nm": 62.0}, "HSE06": {"100 T nm": 2.1, "1000 T nm": 62.0}, "r²SCAN with spin–orbit coupling": {"100 T nm": 2.6, "1000 T nm": 72.0}}, "longitudinal_mean": {"r²SCAN": {"100 T nm": 0.71, "1000 T nm": 16.0}, "PBEsol": {"100 T nm": 0.84, "1000 T nm": 17.0}, "LAK": {"100 T nm": 0.7, "1000 T nm": 15.0}, "HSE06": {"100 T nm": 0.78, "1000 T nm": 16.0}, "r²SCAN with spin–orbit coupling": {"100 T nm": 0.68, "1000 T nm": 15.0}}, "in_r²SCAN_at_100_T_nm": {"field along x": {"current along x": 0.73, "current along y": 2.5, "current along z": 2.6}, "field along y": {"current along x": 1.4, "current along y": 0.49, "current along z": 1.8}, "field along z": {"current along x": 2.1, "current along y": 2.6, "current along z": 0.91}}}, "Fermi_surface": {"r²SCAN": {"rho_lambda_1e-16_ohm_m2": {"along a": 58.2, "along b": 29.7, "along c": 70.6, "mean": 46.2}, "mean_speed_1e5_m_s": 3.96, "ballistic_conductance_1e15_S_m2": {"(001)": 0.124, "(100)": 0.137, "(010)": 0.212, "(110)": 0.202, "(101)": 0.133, "(011)": 0.204, "(111)": 0.195}}, "PBEsol": {"rho_lambda_1e-16_ohm_m2": {"along a": 51.1, "along b": 24.4, "along c": 58.3, "mean": 38.6}, "mean_speed_1e5_m_s": 3.88, "ballistic_conductance_1e15_S_m2": {"(001)": 0.149, "(100)": 0.159, "(010)": 0.258, "(110)": 0.243, "(101)": 0.156, "(011)": 0.248, "(111)": 0.236}}, "LAK": {"rho_lambda_1e-16_ohm_m2": {"along a": 59.0, "along b": 31.4, "along c": 73.3, "mean": 48.1}, "mean_speed_1e5_m_s": 4.02, "ballistic_conductance_1e15_S_m2": {"(001)": 0.12, "(100)": 0.134, "(010)": 0.201, "(110)": 0.193, "(101)": 0.129, "(011)": 0.194, "(111)": 0.187}}, "HSE06": {"rho_lambda_1e-16_ohm_m2": {"along a": 55.3, "along b": 32.0, "along c": 76.1, "mean": 48.0}, "mean_speed_1e5_m_s": 4.59, "ballistic_conductance_1e15_S_m2": {"(001)": 0.118, "(100)": 0.14, "(010)": 0.199, "(110)": 0.192, "(101)": 0.131, "(011)": 0.192, "(111)": 0.186}}, "r²SCAN with spin–orbit coupling": {"rho_lambda_1e-16_ohm_m2": {"along a": 58.9, "along b": 30.3, "along c": 75.4, "mean": 47.4}, "mean_speed_1e5_m_s": 3.93, "ballistic_conductance_1e15_S_m2": {"(001)": 0.118, "(100)": 0.134, "(010)": 0.208, "(110)": 0.198, "(101)": 0.129, "(011)": 0.2, "(111)": 0.191}}}, "at_0_K": {"Hall_coefficient_1e-10_m3_C": {"r²SCAN": {"equal_mean_free_paths": {"field along a": -4.05, "field along b": -19.8, "field along c": 3.26, "mean": -6.85}, "equal_relaxation_times": {"field along a": -14.1, "field along b": -12.5, "field along c": 1.93, "mean": -8.23}}, "LAK": {"equal_mean_free_paths": {"field along a": -5.32, "field along b": -15.9, "field along c": 3.07, "mean": -6.04}, "equal_relaxation_times": {"field along a": -15.4, "field along b": -12.7, "field along c": 2.94, "mean": -8.39}}, "HSE06": {"equal_mean_free_paths": {"field along a": -6.64, "field along b": -12.6, "field along c": 4.29, "mean": -4.98}, "equal_relaxation_times": {"field along a": -13.9, "field along b": -11.1, "field along c": 3.92, "mean": -7.02}}, "r²SCAN with spin–orbit coupling": {"equal_mean_free_paths": {"field along a": 0.761, "field along b": -22.2, "field along c": 1.6, "mean": -6.62}, "equal_relaxation_times": {"field along a": -14.3, "field along b": -11.7, "field along c": -0.156, "mean": -8.7}}}, "largest_change_of_a_component_with_finer_meshes_and_sheets_in_r²SCAN": {"equal_mean_free_paths": {"1e-10_m3_C": 0.06, "percent_of_the_largest_component": 0.3}, "equal_relaxation_times": {"1e-10_m3_C": 0.055, "percent_of_the_largest_component": 0.4}}}, "copper_calculated_likewise": {"Hall_coefficient_at_295_K_1e-10_m3_C": {"with_the_phonons'_scattering": {"r²SCAN": -0.399, "PBEsol": -0.389, "RPBE": -0.477}, "equal_mean_free_paths": {"r²SCAN": -0.357, "PBEsol": -0.358, "LAK": -0.35, "HSE06": -0.375}, "equal_relaxation_times": {"r²SCAN": -0.452, "PBEsol": -0.453, "LAK": -0.444, "HSE06": -0.472}}, "transverse_magnetoresistance_at_100_T_nm_percent": {"r²SCAN": 0.027, "PBEsol": 0.027, "LAK": 0.027, "HSE06": 0.028}}, "structure_in_r²SCAN": {"conventional_cell": {"lengths_A": [7.9161, 4.0107, 10.9158], "angles_deg": [90.0, 90.0, 90.0]}, "primitive_vectors_A": [[7.9161, 0.0, 0.0], [0.0, 4.0107, 0.0], [0.0, 0.0, 10.9158]], "fractional_sites": [["Li", 0.0065, 0.25, 0.1111], ["Li", 0.4935, 0.75, 0.6111], ["Li", 0.9935, 0.75, 0.8889], ["Li", 0.5065, 0.25, 0.3889], ["La", 0.3614, 0.25, 0.8663], ["La", 0.1386, 0.75, 0.3663], ["La", 0.6386, 0.75, 0.1337], ["La", 0.8614, 0.25, 0.6337], ["Ge", 0.2813, 0.25, 0.5703], ["Ge", 0.2187, 0.75, 0.0703], ["Ge", 0.7187, 0.75, 0.4297], ["Ge", 0.7813, 0.25, 0.9297], ["Ge", 0.3391, 0.25, 0.1819], ["Ge", 0.1609, 0.75, 0.6819], ["Ge", 0.6609, 0.75, 0.8181], ["Ge", 0.8391, 0.25, 0.3181]]}, "notes_on_the_results": {"doubts": ["In r²SCAN its bands' parts of the mean Hall coefficient for equal paths nearly cancel, so unequal scattering could change even its sign.", "In r²SCAN its ρλ differs 2.4-fold between directions, so a polycrystal's Hall coefficient can lie far from this mean."]}, "run_times": ["r²SCAN relaxation of the crystal, with a search for lower electronic states, in our DFT code (16 atoms): 159 s on 32 vCPUs (AMD EPYC).", "r²SCAN Fermi sheets at 295 K, with their orbits in a magnetic field, in our DFT code (16 atoms): 282 s on 16 vCPUs (Intel Xeon).", "r²SCAN Fermi sheets at 0 K, with their orbits in a magnetic field, in our DFT code, 2 runs (16 atoms): 101 to 119 s each on 16 vCPUs (Intel Xeon).", "PBEsol Fermi sheets at 295 K, with their orbits in a magnetic field, in our DFT code (16 atoms): 137 s on 16 vCPUs (Intel Xeon).", "LAK Fermi sheets at 295 K, with their orbits in a magnetic field, in our DFT code (16 atoms): 216 s on 16 vCPUs (Intel Xeon).", "LAK Fermi sheets at 0 K, with their orbits in a magnetic field, in our DFT code (16 atoms): 198 s on 16 vCPUs (Intel Xeon).", "HSE06 Fermi sheets at 295 K, with their orbits in a magnetic field, in our DFT code (16 atoms): 180 s on 16 vCPUs (Intel Xeon).", "HSE06 Fermi sheets at 0 K, with their orbits in a magnetic field, in our DFT code (16 atoms): 138 s on 16 vCPUs (Intel Xeon).", "r²SCAN with spin–orbit coupling Fermi sheets at 295 K, with their orbits in a magnetic field, in our DFT code (16 atoms): 391 s on 16 vCPUs (Intel Xeon).", "r²SCAN with spin–orbit coupling Fermi sheets at 0 K, with their orbits in a magnetic field, in our DFT code (16 atoms): 402 s on 16 vCPUs (Intel Xeon)."]}